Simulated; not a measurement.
{"formula": "LaSc(AsO4)2", "space_group": "P-3m1", "property": "infrared spectrum", "method": {"name": "r²SCAN, from the harmonic vibrations at Γ and the Born charges", "program": "dft", "known_error": "In our tests of r²SCAN on 200 measured infrared and Raman lines of 41 crystals, half of the frequencies were within 1.6% and nine in ten within 7%, soft ones worst, but no intensity was compared with a measurement."}, "notes": ["By symmetry, the optical modes are 4A1g + 5Eg, seen in Raman spectra alone; 5A2u + 6Eu, seen in infrared spectra alone; and A1u + A2g, seen in neither.", "Only a few kinds of bond are examined in naming a mode's motion, so it may also stretch others.", "The lines are at their harmonic, transverse frequencies, and a negative one is imaginary. Stability away from Γ wasn't calculated. Intensities are areas, averaged over directions and for a mole of the formula as it's written. A relative one has the largest as 100, and is null where symmetry forbids the line. Brackets give the direction of the field that is absorbed. Only the main shares of the kinetic energy are given.", "The remaining notes are on the crystal's structure and ground state.", "The gap in r²SCAN is typically 20 to 30% too narrow, by our tests."], "caution": "Some of these results are doubtful; see the notes after them.", "structure": {"cell": {"a": 5.409, "c": 6.937}, "sites": [["La", "1a", 0, 0, 0], ["Sc", "1b", 0, 0, 0.5], ["As", "2d", "1/3", "2/3", 0.2207], ["O", "2d", "1/3", "2/3", 0.9804], ["O", "6i", 0.1632, 0.8368, 0.298]], "relaxed_in": "r²SCAN", "starting_structure": "a calculated one from the Alexandria database"}, "values": {"infrared_active_lines": 11, "strongest_line_cm-1": null, "as_calculated_for_the_unstable_structure": {"strongest_line_cm-1": 822, "its_intensity_km_per_mol": 4396, "total_intensity_km_per_mol": 9904, "highest_polar_longitudinal_frequency_cm-1": 958, "lines": [{"frequency_cm-1": -97, "symmetry": "Eu (⊥ c)", "relative_intensity": 12, "raman_active": false, "kinetic_energy": "O 53%, La 41%"}, {"frequency_cm-1": 40, "symmetry": "A2g", "relative_intensity": null, "raman_active": false, "kinetic_energy": "O 100%", "motion": "turns AsO₄ groups"}, {"frequency_cm-1": 89, "symmetry": "A1u", "relative_intensity": null, "raman_active": false, "kinetic_energy": "O 100%", "motion": "turns AsO₄ groups"}, {"frequency_cm-1": 135, "symmetry": "Eg", "relative_intensity": null, "raman_active": true, "kinetic_energy": "O 84%, As 16%", "motion": "turns AsO₄ groups"}, {"frequency_cm-1": 151, "symmetry": "Eu (⊥ c)", "relative_intensity": 0, "raman_active": false, "kinetic_energy": "O 54%, La 27%"}, {"frequency_cm-1": 160, "symmetry": "A2u (∥ c)", "relative_intensity": 7, "raman_active": false, "kinetic_energy": "La 62%, As 26%"}, {"frequency_cm-1": 172, "symmetry": "Eg", "relative_intensity": null, "raman_active": true, "kinetic_energy": "O 67%, As 33%", "motion": "shifts AsO₄ groups"}, {"frequency_cm-1": 195, "symmetry": "A1g", "relative_intensity": null, "raman_active": true, "kinetic_energy": "As 73%, O 27%", "motion": "shifts AsO₄ groups"}, {"frequency_cm-1": 252, "symmetry": "Eu (⊥ c)", "relative_intensity": 41, "raman_active": false, "kinetic_energy": "Sc 54%, O 46%"}, {"frequency_cm-1": 311, "symmetry": "Eu (⊥ c)", "relative_intensity": 0, "raman_active": false, "kinetic_energy": "O 98%", "motion": "bends AsO₄ groups"}, {"frequency_cm-1": 341, "symmetry": "Eg", "relative_intensity": null, "raman_active": true, "kinetic_energy": "O 100%", "motion": "bends AsO₄ groups"}, {"frequency_cm-1": 370, "symmetry": "A2u (∥ c)", "relative_intensity": 36, "raman_active": false, "kinetic_energy": "O 59%, Sc 31%", "motion": "bends AsO₄ groups"}, {"frequency_cm-1": 391, "symmetry": "A2u (∥ c)", "relative_intensity": 0, "raman_active": false, "kinetic_energy": "Sc 56%, O 23%"}, {"frequency_cm-1": 393, "symmetry": "Eg", "relative_intensity": null, "raman_active": true, "kinetic_energy": "O 65%, As 35%", "motion": "bends AsO₄ groups"}, {"frequency_cm-1": 397, "symmetry": "Eu (⊥ c)", "relative_intensity": 3, "raman_active": false, "kinetic_energy": "As 42%, O 37%, Sc 20%", "motion": "bends AsO₄ groups"}, {"frequency_cm-1": 483, "symmetry": "A1g", "relative_intensity": null, "raman_active": true, "kinetic_energy": "O 93%", "motion": "bends AsO₄ groups"}, {"frequency_cm-1": 822, "symmetry": "Eu (⊥ c)", "relative_intensity": 100, "raman_active": false, "kinetic_energy": "O 84%, As 16%", "motion": "stretches As–O antisymmetrically"}, {"frequency_cm-1": 836, "symmetry": "Eg", "relative_intensity": null, "raman_active": true, "kinetic_energy": "O 85%, As 15%", "motion": "stretches As–O antisymmetrically"}, {"frequency_cm-1": 868, "symmetry": "A1g", "relative_intensity": null, "raman_active": true, "kinetic_energy": "O 85%, As 15%", "motion": "stretches As–O"}, {"frequency_cm-1": 868, "symmetry": "A2u (∥ c)", "relative_intensity": 16, "raman_active": false, "kinetic_energy": "O 81%, As 19%", "motion": "stretches As–O antisymmetrically"}, {"frequency_cm-1": 915, "symmetry": "A2u (∥ c)", "relative_intensity": 9, "raman_active": false, "kinetic_energy": "O 98%", "motion": "stretches As–O symmetrically"}, {"frequency_cm-1": 956, "symmetry": "A1g", "relative_intensity": null, "raman_active": true, "kinetic_energy": "O 95%", "motion": "stretches As–O"}]}}, "ground_state": {"method": "r²SCAN", "program": "dft", "energy_above_hull_meV_per_atom": 85, "magnetic_order": "none"}, "notes_on_the_results": {"notes": ["No line or strength counts as a value, since the structure is unstable.", "The Born charges, as means over directions and each element's atoms, are 4.10 for La, 4.48 for Sc, 3.73 for As and −2.00 for O. A line's dipole needn't follow from the mean Born charges, since their principal values run from −3.52 to −1.06 for O.", "An imaginary frequency means that in r²SCAN the crystal would distort along that vibration. Moving the atoms along the vibration at 97i cm⁻¹ would lower the space group to Cm or C2, or further, depending on how its components are combined."]}, "run_times": {"this_property": ["r²SCAN DFPT Γ-point phonons, permittivity and Born charges with their ground state (12 atoms, 72 k-points, further k-points of its own for the field's response): 40 s on 16 vCPUs (Intel Xeon)."]}}